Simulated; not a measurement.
{"formula": "Mg6Pd3Ga", "space_group": "Cmc2_1", "property": "relaxed structure and formation energy", "method": {"name": "r²SCAN", "program": "dft", "known_error": "On alloys and other crystals with few anions or none in our tests, it missed measured formation enthalpies by 0.05 eV per atom and volumes by 1.5% on average. Its competing phases and elements may have used any of our builds. Put on one zero, their energies agreed within 0.13 meV per atom in nine of ten, but about one magnetic run in fifty ended in another state."}, "notes": ["A learned potential took the relaxation's first steps, and DFT finished it. No distortion of lower symmetry was looked for, except any that an order of spins or orbitals brings, so the crystal may be unstable against one.", "The hull is built from a list of measured and predicted phases of these elements, in the same method. Most of those were relaxed by a learned potential and then loosely by DFT, which in a few left the potential's cell as it was.", "In our tests the cohesive energies of 22 transition metals missed by 0.4 eV per atom on average, and a compound carries its elements' errors in proportion.", "The states at the Fermi level are averaged over about 0.1 eV.", "A label such as Mg1 counts that element's sites, in the structure's order.", "The formation energy is relative to hcp Mg, fcc Pd (ferromagnetic in r²SCAN, unlike the real metal; the moments lower that metal by about 10 meV per Pd atom) and α-Ga.", "Our list of phases has no other structure of this formula, so none was compared."], "structure": {"cell": {"a": 10.639, "b": 10.337, "c": 6.518}, "sites": [["Mg", "4a", 0, 0.1479, 0], ["Mg", "4a", 0, 0.1568, 0.4952], ["Mg", "8b", 0.1632, 0.4925, 0.4978], ["Mg", "8b", 0.2441, 0.254, 0.2432], ["Pd", "4a", 0, 0.3687, 0.2309], ["Pd", "8b", 0.1417, 0.0015, 0.2481], ["Ga", "4a", 0, 0.3649, 0.7644]], "relaxed_in": "r²SCAN", "before_relaxation": {"source": "a calculated one from the Alexandria database", "space_group": "Cmc2_1", "cell": {"a": 10.762, "b": 10.395, "c": 6.563}, "sites": [["Mg", "4a", 0, 0.1445, 0], ["Mg", "4a", 0, 0.1583, 0.4937], ["Mg", "8b", 0.1622, 0.4882, 0.4973], ["Mg", "8b", 0.2423, 0.2544, 0.2386], ["Pd", "4a", 0, 0.3681, 0.2226], ["Pd", "8b", 0.143, 0.0007, 0.2474], ["Ga", "4a", 0, 0.3635, 0.7718]]}}, "values": {"formation_energy_eV_per_atom": -0.467, "energy_above_hull_meV_per_atom": 62, "cohesive_energy_eV_per_atom": 3.01, "band_gap_eV": 0.0, "states_at_fermi_level_per_eV_per_atom": 0.29, "unenhanced_sommerfeld_coefficient_mJ_per_K2_per_mol_of_atoms": 0.68, "density_g_per_cm3": 4.96, "volume_Å3_per_atom": 17.92, "magnetic_order": "none", "dimensions_of_bonding": 3, "is_polar": true, "nearest_neighbours_Å": {"Mg–Pd": 2.64, "Mg–Ga": 2.72}, "neighbours": {"Mg1": "5 Pd (2 at 2.68, 2 at 2.71 and 1 at 2.73 Å), 1 Ga at 2.72 Å and 7 Mg at 3.15 to 3.35 Å", "Mg2": "5 Pd (2 at 2.73, 2 at 2.77 and 1 at 2.79 Å), 1 Ga at 2.78 Å and 7 Mg at 3.15 to 3.30 Å", "Mg3": "4 Pd (2 at 2.64, 1 at 2.72 and 1 at 2.77 Å), 2 Ga at 2.74 and 2.79 Å and 6 Mg at 3.09 to 3.32 Å", "Mg4": "3 Pd (2 at 2.83 and 1 at 2.86 Å), 1 Ga at 2.99 Å and 10 Mg at 3.09 to 3.35 Å", "Pd1": "8 Mg at 2.72 to 2.86 Å and 2 Ga at 2.76 and 3.04 Å", "Pd2": "8 Mg at 2.64 to 2.83 Å and 1 Pd at 3.01 Å", "Ga": "8 Mg at 2.72 to 2.99 Å and 2 Pd at 2.76 and 3.04 Å"}, "lowest_mixture_of_other_formulas": [{"formula": "Mg3Pd2Ga", "space_group": "Fd-3m", "share_of_atoms": 0.6, "formation_energy_eV_per_atom": -0.602, "structure_is_by_analogy": true}, {"formula": "Mg5Pd2", "space_group": "P6_3/mmc", "share_of_atoms": 0.206, "formation_energy_eV_per_atom": -0.468, "structure_is_from": "the Materials Project"}, {"formula": "Mg26Pd7", "space_group": "Fm-3", "share_of_atoms": 0.194, "formation_energy_eV_per_atom": -0.366, "structure_is_by_analogy": true}], "energy_above_that_mixture_meV_per_atom": 62}, "notes_on_the_results": {"notes": ["No lower state came from starting with parallel spins.", "Its electrons could fill whole bands, but these overlap the next by at least 1.41 eV."]}, "run_times": {"relaxation_and_ground_state": ["The learned potential PET-MAD, first guess at the structure, which DFT may not use (20 atoms): 21 s on 4 vCPUs (Intel Xeon).", "r²SCAN single point, 2 runs (20 atoms): 37 s (96 k-points, light settings) and 63 s (36 k-points, spin-polarised) on 4 vCPUs (Intel Xeon).", "r²SCAN single point, 3 runs (20 atoms): from 15 s (250 k-points) to 27 s (96 k-points, spin-polarised, light settings) on 16 vCPUs, summing to 67 s.", "r²SCAN relaxation, 2 runs (20 atoms): 30 s (250 k-points, 7 steps) and 41 s (108 k-points, 5 steps) on 16 vCPUs.", "r²SCAN single point with band energies (20 atoms, 120 k-points, bands at 123 k-points): 23 s on 16 vCPUs (AMD EPYC).", "Together these used 51 vCPU-minutes."]}}